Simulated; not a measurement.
{"material": "amorphous B₅₈Si₂₃N₁₉ at 2.611 g/cm³", "nominal_atomic_percent": {"B": 58.0, "N": 19.0, "Si": 23.0}, "how_its_cells_were_made": "Learned potentials (NEPs) cooled 6 melts of about 100 atoms (starting temperature 3000 to 3800 K) at 6.5 to 27 K/ps, at the stated density. Of several coolings of each, the amorphous one of lowest energy was annealed by the learned potential PET-MAD. The amorphous ones were 6 from NEP89. VASP, in r²SCAN+rVV10 without spin, then relaxed each glass's atoms at 0 K. Springs hindered gas molecules from forming while it was hot. The density is an input. So fast a quench leaves far more dangling bonds than a real film has, and the composition may really crystallise or unmix.", "cells": 6, "density": {"method": "It's an input.", "g_per_cm3": 2.61}, "pressure": {"method": "The static pressure at that density, in r²SCAN+rVV10 by our DFT code.", "known_error": "It was within 1.5 GPa of VASP's in 19 films. It depends on the quench, and isn't a prediction of a deposited film's stress.", "gpa": -0.4}, "thermal_conductivity": {"method": "Calculated by the harmonic theory of Allen and Feldman, in r²SCAN+rVV10 without spin, by our plane-wave PAW DFT code. That relaxed each cell's atoms again at its volume, to 0.003 eV/Å, and found its force constants by perturbation theory, at 500 eV and the k-point (¼, ¼, ¼). They were interpolated to 4×4×4 wavevectors, with the long-ranged forces of the Born charges. Those forces are left out in cells 1, 2, 4, 5 and 6, where the filled and empty levels at that k-point, which may be a defect's, lie within 0.5 eV, and the levels there are smeared by 0.05 eV. A mode's diffusivity sums its couplings to the others by the heat flux, and we gave that sum's delta function a Gaussian's standard deviation of 1.8 to 1.9 meV, which is four spacings of the lower half of the modes. The modes have Bose–Einstein statistics, and the structure is frozen at every temperature. Anharmonicity, the long free paths of sound waves, any electrons' heat and a film's interfaces are left out.", "known_error": "It failed its check, and can read far too low. For 17 films of silicon nitride, silicon and carbon at room temperature, it gave a median 0.7 of the measured value, and 0.4 to 1.0 for eight in ten. It told them apart no better than one constant does. Hydrogenated silicon came out at a third of the measured value, and a bulk diamond-like carbon at under a tenth. Three carbon films read 0.8 to 1.5 at room temperature, and 0.4 to 0.9 at 100 K.", "numerical_tests": "In tests on ten networks' cells, more k-points moved the value at 300 K by 1% or less, and the Born charges' forces by up to 3%. Twice the atoms raised silicon's by 11%. VASP's force constants, with our own sum, agreed within about 1% in one cell.", "cautions": ["Some of these results are doubtful; see the notes after them."], "at_300_k_w_per_m_k": 1.14, "its_standard_error_over_the_cells": 0.008, "by_cell_at_300_k_w_per_m_k": {"1": 1.13, "2": 1.14, "3": 1.18, "4": 1.15, "5": 1.13, "6": 1.13}, "thermal_diffusivity_at_300_k_mm2_per_s": 0.486, "by_temperature_w_per_m_k": {"100 K": 0.44, "150 K": 0.7, "200 K": 0.896, "250 K": 1.04, "300 K": 1.14, "400 K": 1.27, "500 K": 1.35, "600 K": 1.39}, "notes_on_the_results": {"cautions": ["In every cell, halving or doubling the Gaussian changes the value at 100 K by 16 to 24%."]}}, "minimum_thermal_conductivity": {"method": "Cahill and Pohl's formula, for comparison, with the speeds of sound from Voigt's averages of VASP's r²SCAN+rVV10 elastic constants. For those a learned potential proposed how the ions follow a strain.", "known_error": "For 17 films, the value at 300 K was a median 0.75 of the measured one, and 0.55 to 1.5 for eight in ten. It told them apart no better than one constant does.", "longitudinal_and_transverse_speeds_km_per_s": [10.6, 6.3], "at_300_k_w_per_m_k": 1.7, "at_high_temperature_w_per_m_k": 2.8}, "thermodynamics": {"method": "Our harmonic sums over the same r²SCAN+rVV10 modes of our DFT code, at constant volume.", "known_error": "They weren't checked against measurements. They leave out anharmonicity, expansion, the glass transition and the configurational entropy.", "heat_capacity_j_per_g_k": {"100 K": 0.202, "150 K": 0.399, "200 K": 0.589, "250 K": 0.758, "300 K": 0.9, "400 K": 1.11, "500 K": 1.25, "600 K": 1.34}, "vibrational_entropy_at_300_k_j_per_k_and_mole_of_atoms": 9.98, "zero_point_energy_mev_per_atom": 111.0}, "vibrations": {"method": "Our sums over the same harmonic r²SCAN+rVV10 modes and Allen–Feldman diffusivities of our DFT code, with the cells pooled. A participation ratio is 1 where all atoms share a mode's energy equally.", "known_error": "They weren't checked against measurements. In four cells of various glasses, VASP's wavenumbers agreed within about 5 cm⁻¹ (root mean square). So small a cell describes the lowest band poorly, and overstates a localised mode's participation ratio.", "columns": ["per cent of the modes", "their mean diffusivity in mm²/s", "per cent of the conductivity at 300 K", "their mean participation ratio at Γ", "per cent of the infrared intensity at Γ, by the Born charges of cell 3"], "by_wavenumber_per_cm": {"0 to 100": [0.7, 3.263, 8.3, 0.13, 0.0], "100 to 200": [6.6, 0.914, 21.3, 0.26, 1.3], "200 to 300": [11.2, 0.632, 23.3, 0.35, 2.8], "300 to 400": [12.3, 0.531, 19.3, 0.42, 4.8], "400 to 500": [12.2, 0.417, 13.1, 0.44, 6.2], "500 to 600": [11.2, 0.29, 7.0, 0.39, 7.2], "600 to 700": [10.7, 0.211, 4.0, 0.33, 8.0], "700 to 800": [9.5, 0.16, 2.2, 0.29, 8.3], "800 to 900": [8.2, 0.108, 1.0, 0.21, 9.5], "900 to 1000": [6.6, 0.075, 0.4, 0.16, 11.4], "1000 to 1100": [5.0, 0.054, 0.2, 0.11, 3.5], "1100 to 1200": [2.9, 0.029, 0.0, 0.07, 8.8], "1200 to 1300": [1.7, 0.019, 0.0, 0.06, 14.1], "1300 to 1400": [0.8, 0.022, 0.0, 0.05, 2.3], "1400 to 1500": [0.3, 0.016, 0.0, 0.05, 9.0], "1500 to 1600": [0.1, 0.005, 0.0, 0.04, 2.7]}}, "run_times": ["r²SCAN+rVV10 relaxation, perturbation theory and Allen–Feldman sums in our DFT code, 5 runs (99 to 101 atoms): 340 to 377 s each on 16 vCPUs (AMD EPYC).", "r²SCAN+rVV10 relaxation, perturbation theory with a field and Allen–Feldman sums in our DFT code (99 atoms): 482 s on 16 vCPUs (AMD EPYC)."]}